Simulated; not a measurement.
{"formula": "KAg2SbS4", "space_group": "I-42m", "property": "an insulator's quasiparticle gap, as photoemission measures it", "method": {"name": "G₀W₀, starting from the crystal as relaxed in r²SCAN+rVV10", "program": "dft", "settings": {"start": "HSE06"}, "as_run": ["G₀W₀ from HSE06, by the DFT code, on the structure that r²SCAN+rVV10 relaxed in the DFT code, with the screening's full dependence on frequency and without spin–orbit coupling or phonons."], "by_quantity": ["band gap, least direct gap: G₀W₀ from HSE06"], "in_general": "One step of many-body perturbation theory corrects a starting functional's band edges for screened exchange and correlation. Excitons, phonons and spin–orbit coupling, which usually lower absorption edges, are left out. Started from r²SCAN it averaged 0.1 eV above 24 simple solids' measured gaps, and started from HSE06 0.3, scattering by 0.2. Those tests extrapolated the basis, where this calculation takes the DFT code's correction for it, and their errors needn't hold where compact d or f levels form a band edge. The DFT code calculates the quasiparticle levels. Our own scripts extrapolate them in k-points, apply the DFT code's correction for the incomplete basis, interpolate the corrections onto the crystal's denser bands, and for heavy atoms may estimate spin–orbit coupling from its effect in r²SCAN."}, "notes": ["G₀W₀ from HSE06, by the DFT code, on the structure that r²SCAN+rVV10 relaxed in the DFT code, with the screening's full dependence on frequency and without spin–orbit coupling or phonons."], "caution": "Some of these results are doubtful; see the notes after them.", "values": {"band_gap_by_G₀W₀_from_HSE06_in_eV": 1.87, "least_direct_gap_by_G₀W₀_from_HSE06_in_eV": 2.78, "excess_of_the_least_direct_gap_over_the_band_gap_by_G₀W₀_from_HSE06_in_eV": 0.91}, "structure": {"cell": {"a": 6.865, "c": 8.349}, "sites": [["K", "2a", 0, 0, 0], ["Ag", "4d", 0, 0.5, 0.25], ["Sb", "2b", 0, 0, 0.5], ["S", "8i", 0.1996, 0.1996, 0.3409]], "relaxed_in": "r²SCAN+rVV10", "starting_structure": "a measured one from the Crystallography Open Database"}, "notes_on_the_results": {"notes": ["Band gap by G₀W₀: 1.87 eV, indirect, from the zone-boundary point k = (0, 0, 1) to Γ. The least direct gap is 2.78 eV, at the zone-boundary point k = (0, 0, 1). Here k is in the reciprocal axes of the conventional cell.", "In HSE06, G₀W₀'s two edge states lie 1.27 eV apart. With bare exact exchange in place of HSE06's exchange and correlation they would lie 7.4 eV apart, so screening takes back 5.5 eV. The quasiparticles' weights Z are 0.78 at the top and 0.81 at the bottom.", "Convergence: 64 k-points, with the screening and the empty bands cut off at 100 eV, give an unconverged 1.57 eV between the final edge states. Extrapolating the mesh, from 32 and 64 points, changes that by −0.01 eV. The DFT code's own correction for the incomplete basis, taken from two further runs on that finer mesh, one without it and one with it and with the program's own choice of bands and screening cutoff, changes those states' separation by +0.31 eV. The numerical error is about ±0.25 eV, mostly from the basis. That error's share from the basis isn't measured for this crystal, but is taken as 40% of the correction, and at least 0.25 eV.", "The compact d levels of Ag converge very slowly with the basis in GW, so where they form a band edge, the gap rests on the DFT code's correction for that basis, and may be off by a few tenths of an eV. Spin–orbit coupling changes r²SCAN's gap by under 0.02 eV."], "on_the_method": {"caveats": ["The compact d levels of Ag converge very slowly with the basis in GW, so where they form a band edge, the gap rests on the DFT code's correction for that basis, and may be off by a few tenths of an eV.", "The numerical error is about ±0.25 eV, mostly from the basis. That error's share from the basis isn't measured for this crystal, but is taken as 40% of the correction, and at least 0.25 eV."], "uncertainty_of_the_calculation": {"band gap": "0.25 eV"}}}, "run_times": {"this_calculation": ["G₀W₀@HSE06 quasiparticle energies with their ground state (8 atoms, 32 k-points, 490 bands, 100 eV screening cutoff): 2.8 min on 4 vCPUs (Intel Xeon).", "G₀W₀@HSE06 quasiparticle energies with their ground state (8 atoms, 4×4×4 k-mesh, 490 bands, 100 eV screening cutoff): 2.6 min on 16 vCPUs (Intel Xeon).", "G₀W₀@HSE06 quasiparticle energies without the basis correction, with their ground state (8 atoms, 4×4×4 k-mesh, 490 bands, 100 eV screening cutoff): 52 s on 16 vCPUs (Intel Xeon).", "G₀W₀@HSE06 quasiparticle energies with the basis correction, with their ground state (8 atoms, 4×4×4 k-mesh, 292 bands, 100 eV screening cutoff): 46 s on 16 vCPUs (Intel Xeon).", "r²SCAN+rVV10 single point with band energies (8 atoms, 5×5×5 k-mesh, bands at 8 k-points): 13 s on 4 vCPUs (Intel Xeon).", "r²SCAN single point, 2 runs (8 atoms): 14 s (75 k-points) and 22 s (192 k-points) on 4 vCPUs (Intel Xeon).", "r²SCAN single point with band energies, 2 runs (8 atoms, 5×5×5 k-mesh): 11 s (bands at 6 k-points) and 28 s (bands at 66 k-points) on 4 vCPUs (Intel Xeon).", "r²SCAN+SOC single point with band energies (8 atoms, 72 k-points, with a search for the band edges over many further k-points): 51 s on 16 vCPUs (Intel Xeon).", "Together these used 98 vCPU-minutes."]}}